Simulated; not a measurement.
{"formula": "Na8Ti5O14", "space_group": "P-1", "property": "relaxed structure and formation energy", "method": {"name": "r²SCAN", "program": "dft", "known_error": "On oxides and halides in our tests, it missed measured formation enthalpies by 0.07 eV per atom and volumes by 1% on average. Its competing phases and elements may have used any of our builds. Put on one zero, their energies agreed within 0.13 meV per atom in nine of ten, but about one magnetic run in fifty ended in another state."}, "notes": ["A learned potential took the relaxation's first steps, and DFT finished it. No distortion of lower symmetry was looked for, except any that an order of spins or orbitals brings, so the crystal may be unstable against one.", "The hull is built from a list of measured and predicted phases of these elements, in the same method. Most of those were relaxed by a learned potential and then loosely by DFT, which in a few left the potential's cell as it was.", "In our tests the cohesive energies of 22 transition metals missed by 0.4 eV per atom on average, and a compound carries its elements' errors in proportion.", "A label such as Na1 counts that element's sites, in the structure's order.", "The formation energy is relative to bcc Na, ω-Ti (lower in r²SCAN than its usual form) and O₂ molecules.", "Our list of phases has no other structure of this formula, so none was compared.", "In a wide-gap oxide of Ti, V, Nb, Ta, Mo or W, the gap in r²SCAN is typically 0 to 15% below the measured edge of absorption, by our tests."], "structure": {"cell": {"a": 8.335, "b": 8.52, "c": 10.51, "alpha": 104.15, "beta": 102.15, "gamma": 112.53}, "sites": [["Na", "1a", 0, 0, 0], ["Na", "1h", 0.5, 0.5, 0.5], ["Na", "2i", 0.0524, 0.8229, 0.4857], ["Na", "2i", 0.0653, 0.6283, 0.9351], ["Na", "2i", 0.125, 0.4872, 0.3903], ["Na", "2i", 0.1913, 0.1228, 0.3307], ["Na", "2i", 0.209, 0.918, 0.795], ["Na", "2i", 0.3163, 0.8335, 0.3231], ["Na", "2i", 0.3873, 0.0221, 0.1159], ["Ti", "2i", 0.1216, 0.2744, 0.8452], ["Ti", "2i", 0.2838, 0.5741, 0.7092], ["Ti", "2i", 0.3117, 0.387, 0.1742], ["Ti", "2i", 0.3534, 0.2226, 0.6497], ["Ti", "2i", 0.4651, 0.6776, 0.0309], ["O", "2i", 0.0616, 0.41, 0.7424], ["O", "2i", 0.0936, 0.2585, 0.1888], ["O", "2i", 0.0967, 0.8539, 0.1423], ["O", "2i", 0.1235, 0.1021, 0.6901], ["O", "2i", 0.1783, 0.6724, 0.6155], ["O", "2i", 0.228, 0.4906, 0.0304], ["O", "2i", 0.2527, 0.3606, 0.5631], ["O", "2i", 0.286, 0.206, 0.9841], ["O", "2i", 0.3191, 0.0491, 0.5039], ["O", "2i", 0.3529, 0.7595, 0.9085], ["O", "2i", 0.3938, 0.6022, 0.3256], ["O", "2i", 0.4179, 0.4524, 0.8555], ["O", "2i", 0.4566, 0.3, 0.273], ["O", "2i", 0.4805, 0.1521, 0.8022]], "relaxed_in": "r²SCAN", "before_relaxation": {"source": "a calculated one from the Materials Project", "space_group": "P-1", "cell": {"a": 8.326, "b": 8.509, "c": 10.499, "alpha": 104.13, "beta": 102.14, "gamma": 112.54}, "sites": [["Na", "1a", 0, 0, 0], ["Na", "1h", 0.5, 0.5, 0.5], ["Na", "2i", 0.0525, 0.8228, 0.4863], ["Na", "2i", 0.0649, 0.6285, 0.9351], ["Na", "2i", 0.1247, 0.4873, 0.3897], ["Na", "2i", 0.1925, 0.1234, 0.331], ["Na", "2i", 0.2085, 0.9174, 0.7947], ["Na", "2i", 0.3177, 0.8345, 0.3243], ["Na", "2i", 0.3875, 0.0218, 0.1159], ["Ti", "2i", 0.1208, 0.2737, 0.8449], ["Ti", "2i", 0.2835, 0.5741, 0.7088], ["Ti", "2i", 0.3114, 0.3867, 0.1742], ["Ti", "2i", 0.3534, 0.2224, 0.6497], ["Ti", "2i", 0.4648, 0.6775, 0.0307], ["O", "2i", 0.0604, 0.4099, 0.7419], ["O", "2i", 0.0921, 0.2576, 0.1889], ["O", "2i", 0.0986, 0.8551, 0.1422], ["O", "2i", 0.1223, 0.1006, 0.6894], ["O", "2i", 0.1773, 0.6731, 0.6144], ["O", "2i", 0.2273, 0.4905, 0.0304], ["O", "2i", 0.2523, 0.3602, 0.5622], ["O", "2i", 0.2852, 0.2051, 0.9841], ["O", "2i", 0.3191, 0.0478, 0.503], ["O", "2i", 0.3523, 0.7604, 0.9082], ["O", "2i", 0.3933, 0.6025, 0.3264], ["O", "2i", 0.4177, 0.4523, 0.8552], ["O", "2i", 0.4563, 0.2992, 0.2736], ["O", "2i", 0.4803, 0.1509, 0.8017]]}}, "values": {"formation_energy_eV_per_atom": -2.755, "energy_above_hull_meV_per_atom": 0, "cohesive_energy_eV_per_atom": 5.41, "band_gap_eV": 4.09, "gap_is_direct": false, "least_direct_gap_eV": 4.1, "density_g_per_cm3": 3.42, "volume_Å3_per_atom": 11.64, "magnetic_order": "none", "dimensions_of_bonding": 3, "is_polar": false, "nearest_neighbours_Å": {"Ti–O": 1.73, "Na–O": 2.25}, "neighbours": {"Na1, Na2 and Na4": "6 O at 2.28 to 2.43 Å", "Na3, Na5, Na6 and Na7": "6 O at 2.25 to 2.57 Å [NaO₆ octahedron, uneven bonds, angles 70 to 110°]", "Na8": "6 O (4 at 2.29 to 2.44 and 2 at 2.83 to 2.84 Å) [1 more O at 3.40 Å]", "Na9": "6 O at 2.30 to 2.59 Å", "Ti1, Ti3 and Ti5": "6 O at 1.78 to 2.31 Å [TiO₆ octahedron, uneven bonds, angles 76 to 101°]", "Ti2": "6 O (5 at 1.75 to 2.10 and 1 at 2.37 Å) [TiO₆ octahedron, uneven bonds, angles 78 to 104°]", "Ti4": "6 O (1 at 1.73, 4 at 1.97 to 2.07 and 1 at 2.33 Å) [TiO₆ octahedron, uneven bonds, angles 77 to 101°]", "O1": "2 Ti at 1.89 and 2.01 Å (111° apart) and 4 Na (1 at 2.38, 2 at 2.42 and 1 at 2.84 Å)", "O2 and O3": "1 Ti at 1.78 to 1.79 Å and 5 Na at 2.29 to 2.46 Å", "O4": "2 Ti at 1.92 and 1.99 Å (108° apart) and 4 Na at 2.36 to 2.55 Å", "O5": "1 Ti at 1.75 Å and 4 Na (2 at 2.34, 1 at 2.35 and 1 at 2.43 Å)", "O6": "3 Ti (1 at 2.01 and 2 at 2.06 Å) and 2 Na at 2.33 and 2.41 Å", "O7": "2 Ti at 1.96 and 1.97 Å (109° apart) and 4 Na (2 at 2.28 and 2 at 2.57 Å)", "O8": "3 Ti (1 at 1.99, 1 at 2.12 and 1 at 2.13 Å) and 3 Na (1 at 2.43, 1 at 2.50 and 1 at 2.58 Å)", "O9": "1 Ti at 1.73 Å and 4 Na (3 at 2.25 to 2.29 and 1 at 2.83 Å)", "O10": "2 Ti at 1.86 and 2.10 Å (105° apart) and 4 Na at 2.34 to 2.59 Å", "O11 and O13": "2 Ti at 1.88 to 1.98 Å (110 to 112° apart) and 3 Na at 2.30 to 2.45 Å", "O12": "6 Ti at 2.14 to 2.37 Å", "O14": "2 Ti at 1.82 and 2.07 Å (107° apart) and 3 Na (2 at 2.34 and 1 at 2.37 Å)"}, "shortest_distances_of_other_pairs_Å": {"Na–Na": 2.84, "Na–Ti": 2.94, "Ti–Ti": 3.12}, "lowest_mixture_of_other_formulas": [{"formula": "Na2TiO3", "space_group": "C2/c", "share_of_atoms": 0.741, "formation_energy_eV_per_atom": -2.663, "structure_is_from": "Alexandria"}, {"formula": "Na4Ti5O12", "space_group": "P-3", "share_of_atoms": 0.259, "formation_energy_eV_per_atom": -2.984, "structure_is_from": "the Materials Project"}], "energy_above_that_mixture_meV_per_atom": -8}, "measured": ["Measured on Na8Ti5O14 (phase not stated): formation enthalpy -1750 kcal/mol (298 K)."], "notes_on_the_results": {"notes": ["Through its 6 O, each Na shares a face with 0 to 1 Ti, edges with 4 to 8 Na and 1 to 6 Ti, and corners with 2 to 7 Na (Na–O–Na 93 to 167°) and 0 to 4 Ti. Through its 6 O, each Ti shares a face with 0 to 1 Na, edges with 4 to 7 Na and 4 to 7 Ti, and corners with 4 to 5 Na and 1 to 2 Ti (Ti–O–Ti 170 to 174°).", "The relaxed crystal is itself among the listed phases, one from the Materials Project, and the Materials Project or the COD lists a sample in its space group.", "No moments survive from a start with parallel spins.", "The band gap is indirect, from the zone-boundary point k = (0, 0, 0.5) to Γ. The least direct gap lies at a point near k = (−0.27, 0.6, 0.08). Here k is in the reciprocal axes of the conventional cell."]}, "run_times": {"relaxation_and_ground_state": ["The learned potential PET-MAD, first guess at the structure, which DFT may not use (54 atoms): 14 s on 4 vCPUs (AMD EPYC).", "r²SCAN single point, 2 runs (54 atoms): 16 s (18 k-points, spin-polarised) and 28 s (72 k-points) on 16 vCPUs (AMD EPYC).", "r²SCAN relaxation (54 atoms, 18 k-points, 6 steps): 21 s on 16 vCPUs (AMD EPYC).", "r²SCAN single point with band energies, 2 runs (54 atoms, 18 k-points): 46 s (bands at 68 k-points) and 51 s (bands at 97 k-points) on 16 vCPUs (AMD EPYC).", "Together these used 44 vCPU-minutes."]}}